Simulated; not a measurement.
{"formula": "YRh2Ga", "space_group": "R-3m", "property": "Bader charges", "method": {"name": "r²SCAN, with Bader's analysis of the density", "program": "our DFT code", "known_error": "In our tests on over 100 crystals, our DFT code's and VASP's mean charges of an element differed by 0.01 e in the median, and by about 0.3 e at most, in perchlorates, where our DFT code's match a calculation with all the electrons."}, "notes": ["Sites are numbered by element in the order of the structure's list, and are given only where an element's atoms differ by 0.05 e or more.", "A Bader charge is not an oxidation state: in a salt it's usually smaller, and in an alloy it also counts how the atoms share the space.", "Our own script averages the atoms' charges, and gives any maximum of the density on a bond between two like atoms of a non-metal or metalloid to those atoms.", "Electrons between the atoms, as in an electride, count as an atom's unless the density has a maximum there."], "structure": {"cell": {"a": 5.533, "c": 23.34}, "sites": [["Y", "3a", 0, 0, 0], ["Y", "6c", 0, 0, 0.1404], ["Rh", "18h", 0.1643, 0.8357, 0.2509], ["Ga", "3b", 0, 0, 0.5], ["Ga", "6c", 0, 0, 0.3341]], "relaxed_in": "r²SCAN", "starting_structure": "a calculated one from the Alexandria database"}, "values": {"mean_charges_e": {"Y": 1.68, "Rh": -0.97, "Ga": 0.26}, "charges_of_unlike_sites_e": {"Y1": 1.74, "Y2": 1.65, "Ga1": 0.15, "Ga2": 0.32}, "mean_basin_volumes_Å3": {"Y": 15.2, "Rh": 20.1, "Ga": 13.5}}, "ground_state": {"method": "r²SCAN", "program": "our DFT code", "energy_above_hull_meV_per_atom": 0, "magnetic_order": "none"}, "run_times": {"this_property": ["Our DFT code, r²SCAN single point with Bader charges (12 atoms, 500 k-points): 34 s on 4 vCPUs (AMD EPYC)."]}}